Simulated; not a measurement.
{"formula": "Er5Au2Bi", "space_group": "I4/mcm", "property": "electric field gradients and quadrupole couplings", "method": {"name": "r²SCAN", "program": "our DFT code", "known_error": "These runs use's own PAW data, which differ from the ground state's."}, "notes": ["Spin–orbit coupling is left out, which can move the gradients at and beside Au and Bi. In our tests it moved some heavy elements' by next to nothing, and Bi's in Bi₂Se₃ by over half.", "In our tests on five metals of lanthanides with 4f in the core, each relaxed in both codes, our DFT code's and VASP's gradients at atoms other than the lanthanide and Pt differed by up to a quarter, and small ones and their asymmetries by more.", "Any hyperfine field from the 4f moments of Er is left out.", "The remaining notes are on the crystal's structure and ground state.", "Er is calculated as trivalent, with its 4f electrons held in the core, so their moment and levels are left out. Its PAW file is pslibrary's, regenerated with an added f projector that was set by agreement with VASP.", "The ground state's values with spin–orbit coupling are our DFT code's without it, plus the changes that VASP finds in r²SCAN, since our DFT code can't add it with our PAW files that hold 4f electrons in the core."], "caution": "Some of these results are doubtful; see the notes after them.", "values": {"sites": {"Er1": {"Vzz_1e21_V_per_m2": null}, "Er2": {"Vzz_1e21_V_per_m2": null}, "Au": {"Vzz_1e21_V_per_m2": -19.6, "asymmetry": 0.59, "isotope": "197Au", "quadrupole_coupling_size_MHz": 259, "highest_NQR_line_MHz": 137}, "Bi": {"Vzz_1e21_V_per_m2": -14.6, "asymmetry": 0.0, "Vzz_axis": "along c (towards a neighbouring Er)", "isotope": "209Bi", "quadrupole_coupling_size_MHz": 149, "highest_NQR_line_MHz": 24.9}}}, "structure": {"cell": {"a": 8.022, "c": 12.921}, "sites": [["Er", "4c", 0, 0, 0], ["Er", "16l", 0.154, 0.654, 0.1395], ["Au", "8h", 0.3615, 0.8615, 0], ["Bi", "4a", 0, 0, 0.25]], "relaxed_in": "r²SCAN", "starting_structure": "a calculated one from the Materials Project"}, "ground_state": {"method": "r²SCAN", "program": "our DFT code", "energy_above_hull_meV_per_atom": null, "magnetic_order_without_4f_moments": "none"}, "notes_on_the_results": {"notes": ["The gradients are for atoms at rest. Vzz is the tensor's principal value of largest size. A coupling is the size of eQVzz/h, for the isotope's tabulated quadrupole moment Q (Stone, IAEA, INDC(NDS)-0833, 2021, and for Bi arXiv:2503.19488). A site's number counts its element's sites in the structure's order.", "In 10²¹ V/m², Vzz comes out as +21.1 (asymmetry 0.00) at Er1 and −5.7 (asymmetry 0.51) at Er2. That isn't given as a value, since the 4f electrons are frozen as a round shell, which leaves out their own gradient.", "By Löwdin's projections in our DFT code, Bi's p orbital along the axis of Vzz holds 1.31 electrons, and the two across it 1.29 each on average. These counts move charge from anions to cations, so they compare only between sites with like neighbours, and to about 0.03 electron. In our tests an imbalance of under 0.2 electron followed the gradient poorly.", "The gradient at Au is less sure than the known error says. Those of linear gold(I) were 11 to 38% too small, and those of square-planar gold(III) up to 1.9 mm/s off, most of all where the measured one is near zero.", "At Au, a coarser mesh of k-points may change the gradient by up to a quarter, or by 0.04 × 10²¹ V/m² where it is small.", "The remaining notes are on the crystal's structure and ground state.", "We don't give the energy above the hull, which is in doubt."]}, "run_times": {"this_property": ["Our DFT code, r²SCAN single point with electric field gradients (16 atoms, 8×8×8 k-mesh): 4.1 min on 4 vCPUs (Intel Xeon).", "Our DFT code, r²SCAN single point with electric field gradients on a coarser k-mesh as a check (16 atoms, 6×6×6 k-mesh): 56 s on 4 vCPUs (Intel Xeon).", "Our DFT code, r²SCAN single point (16 atoms, 6×6×6 k-mesh): 54 s on 4 vCPUs (AMD EPYC).", "Together these used 24 vCPU-minutes."]}}